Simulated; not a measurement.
{"formula": "C14H12N2O2", "space_group": "Pc", "property": "orbital make-up of the electronic states", "method": {"name": "r²SCAN+rVV10, with Löwdin's projections of the states", "program": "our DFT code", "known_error": "In our tests on 61 crystals, our DFT code and VASP agreed within 0.05 eV on a centre and 1 point on a share nine times in ten, but another choice of orbitals often changes a share by 10 to 60% of itself, and typically moves a centre by 0.1 eV, or by 0.3 for an early metal's d and 0.7 for a metal's p."}, "notes": ["Our DFT code projects the states on free atoms' orbitals, made orthogonal by Löwdin's method, and our own script averages over energy, so counts and shares are approximate.", "A shell's centre is the mean energy of the middle 80% of its filled states, over all its element's atoms, and its marks are the means around their 10% and 90% points. Its count includes its share of the bonds, so a formally empty shell has one too.", "What a shell has below the lowest energy that is counted, as in the 2s bands of N, O and F, is left out, so its count can be short.", "Energies are from the valence-band top, and states are counted down to −12 eV. A shell may have gaps between its marks, so its centre is a mean and needn't be a level. Weight in a distant band can pull a mark far out, and the centre too.", "The shares of the highest filled and the lowest empty state are means over any states that are degenerate with them. Those within 0.3 eV can differ, since a flatter band nearby can outweigh that state.", "The rest of the states lies in shells that aren't named, such as most elements' outer s, or in no orbital, as between the atoms.", "The remaining notes are on the crystal's structure and ground state.", "In a crystal of molecules, the gap in r²SCAN+rVV10 was typically 35 to 45% narrower than by G₀W₀ in our tests."], "values": {"filled_shells": {"C 2p": {"electrons_per_atom": 2.7, "centre_eV": -5.13, "lower_mark_eV": -9.4, "upper_mark_eV": -1.3}, "H 1s": {"electrons_per_atom": 0.7, "centre_eV": -5.84, "lower_mark_eV": -9.8, "upper_mark_eV": -2.7}, "O 2p": {"electrons_per_atom": 4.6, "centre_eV": -4.17, "lower_mark_eV": -8.3, "upper_mark_eV": -0.5}, "N 2p": {"electrons_per_atom": 3.5, "centre_eV": -3.81, "lower_mark_eV": -9.2, "upper_mark_eV": -0.9}}, "shares_within_0.3_eV_of_the_valence_band_top_percent": {"C 2p": 68, "O 2p": 14, "N 2p": 14, "H 1s": 2, "the rest": 1}, "shares_within_0.3_eV_of_the_conduction_band_bottom_percent": {"C 2p": 77, "N 2p": 15, "O 2p": 5, "the rest": 3}, "shares_of_the_highest_filled_state_percent": {"C 2p": 67, "N 2p": 21, "O 2p": 9, "H 1s": 2, "the rest": 1}, "shares_of_the_lowest_empty_state_percent": {"C 2p": 78, "N 2p": 15, "O 2p": 3, "the rest": 3}}, "structure": {"cell": {"a": 7.354, "b": 3.858, "c": 20.517, "beta": 105.45}, "sites": [["C", "2a", 0, 0.0834, 0], ["C", "2a", 0.0406, 0.0217, 0.4403], ["C", "2a", 0.1373, 0.2799, 0.0486], ["C", "2a", 0.2099, 0.357, 0.7138], ["C", "2a", 0.2424, 0.4299, 0.6512], ["C", "2a", 0.3498, 0.1902, 0.7624], ["C", "2a", 0.5151, 0.0964, 0.7462], ["C", "2a", 0.5314, 0.1687, 0.6816], ["C", "2a", 0.5203, 0.3293, 0.4753], ["C", "2a", 0.6971, 0.2108, 0.4634], ["C", "2a", 0.7446, 0.3093, 0.4043], ["C", "2a", 0.8246, 0.009, 0.512], ["C", "2a", 0.9142, 0.2169, 0.3915], ["C", "2a", 0.9658, 0.3303, 0.3288], ["H", "2a", 0.1043, 0.4548, 0.3422], ["H", "2a", 0.0782, 0.438, 0.7232], ["H", "2a", 0.1751, -0.0562, 0.4326], ["H", "2a", 0.2714, 0.3356, 0.0376], ["H", "2a", 0.332, 0.1354, 0.8122], ["H", "2a", 0.4917, 0.2433, 0.5229], ["H", "2a", 0.6274, 0.0361, 0.2824], ["H", "2a", 0.6556, 0.0896, 0.6661], ["H", "2a", 0.6436, 0.5298, 0.8688], ["H", "2a", 0.975, 0.1098, 0.2962], ["H", "2a", 0.8966, 0.2294, 0.095], ["H", "2a", 0.8619, 0.4885, 0.7993], ["O", "2a", 0.4088, 0.4805, 0.9363], ["O", "2a", 0.7826, 0.0906, 0.0682], ["N", "2a", 0.1034, 0.3848, 0.1042], ["N", "2a", 0.3991, 0.3328, 0.6349]], "relaxed_in": "r²SCAN+rVV10", "starting_structure": "a measured one from the Crystallography Open Database"}, "ground_state": {"method": "r²SCAN+rVV10", "program": "our DFT code", "energy_above_hull_meV_per_atom": 219, "magnetic_order": "none"}, "notes_on_the_results": {"notes": ["The remaining notes are on the crystal's structure and ground state.", "Its volume ends 8% smaller and its cell's b ends 10% shorter than in the measured structure from which it began. The calculation leaves out thermal and zero-point expansion."]}, "run_times": {"this_property": ["Our DFT code, r²SCAN+rVV10 single point with density of states (60 atoms, 84 k-points, 336-point k-mesh for the density of states): 3.5 min on 16 vCPUs (Intel Xeon)."]}}